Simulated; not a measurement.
{"step": "MoOBr3* → MoOBr2* + Br*", "face": "hexagonal MoSi₂(10-11)", "about": "Part of a network of reactions for the thermal atomic layer deposition of MoSi2 on itself. The slab was cut from the crystal at rev-vdW-DF2's lattice (a = 4.612, c = 6.600 Å), and is 6.8 Å thick, with its lowest 45% of atoms held and Si outermost. In rev-vdW-DF2 it had the lowest surface energy, by only 0.7%, of 24 endings of 6 low-index faces that aren't polar, each in its smallest cell, at chemical potentials midway between those of the film's equilibria with its two neighbouring solids. In rev-vdW-DF2's tests of this slab with Cl, CO and an adatom, a finer k-mesh than the energies' moved an energy of adsorption by up to 0.02 eV (1.5%), a wider cell (where the site was the same) by 0.02 eV (1.3%), and more held layers by 0.03 eV (2.0%), where the percentages are of those energies' mean size. The solid MoSi2 of a cycle's reactions is the usual form, against which this one's static energy is +0.028 eV an atom in rev-vdW-DF2. The film is taken to be this form of the crystal, though it may grow in another, or be amorphous.", "method": "Plane-wave PAW DFT in our DFT code. rev-vdW-DF2 made the structures and vibrations, from starts that learned potentials proposed, and r²SCAN+rVV10, optB88-vdW and RPBE are single points on those structures. optB88-vdW is close kin to rev-vdW-DF2, so their agreement shows little, and RPBE has no dispersion, so it binds large fragments too weakly. A star marks what is adsorbed. Each fragment is alone in its cell on a clean face, where a film that grows is crowded and rough. Energies are electronic, with no zero-point energy unless they say so. The slab is Mo18Si42, with its lowest 27 atoms held, in a cell of 1.07 nm² by 22.5 Å, with a dipole correction. Its k-mesh is 2×2 shifted for structures and 3×3 for energies, which are extrapolated from a Gaussian smearing of 0.2 eV. Each energy had a search for lower electronic states. rev-vdW-DF2's also tested for a magnet, and the other methods have spin only where it found one. Wavenumbers are with the slab held still, so by the reduced mass the stretch of a bond to one of its atoms is too low, by up to about half where that atom is much the lighter. Reactants and products are each at their lowest found, and apart, from runs that aren't among those timed here. Atoms count as bonded within 1.22 times the sum of their covalent radii plus 0.1 Å, and hollows of different stacking aren't told apart.", "search": "The learned potential PET-MAD began 18 scans and 40 guesses with the bonds half made, and refined the lowest, which it also tried at 24 other places. Another learned potential climbed from 32 copies of the lowest tops. DFT tried 2 of the lowest paths, and a lower one may exist. Moves between sites and conformers are taken to be faster than the step. One calculator jumped between all these structures, which is the likely cause of any warning on its trajectory's energy.", "known_errors": ["Against 15 barriers of small molecules on Ru, Rh, Ir and NiAl, derived from measurements (three are those of functionals that match molecular beams, one of them RPBE), the mean absolute error was 0.41 eV (46% of the mean size) in rev-vdW-DF2, 0.50 (55%) in r²SCAN+rVV10, 0.35 (39%) in optB88-vdW and 0.16 (18%) in RPBE. On average rev-vdW-DF2 put the 7 from the gas 0.56 eV (77%) too low, the 5 splittings on the surface 0.29 eV (31%) too low and the 3 recombinations 0.28 eV (22%) too high. In rev-vdW-DF2, 29 differences between them of over 0.2 eV (0.87 on average) were 58% off, and 86% had the right sign. So rev-vdW-DF2 missed our pass mark (0.2 eV and 25%, with differences under 50% off and 85% right in sign). RPBE met it. Trends between faces are barely tested. No measured case had a halogen, a precursor or a large ligand, or was on Mo or a silicide.", "In all 26 whole reactions that were checked against tabulated enthalpies (of metal halides, carbonyls and RuO₄), all four methods put the way from the gaseous precursor to the film too far uphill, by a mean 1.6 to 1.9 eV a molecule (47% to 57% of the mean size). Their spread doesn't show this error, and how it's shared among the steps is unknown.", "A random 162 steps were searched again on PET-MAD alone, about three times as hard and from another seed. In rev-vdW-DF2 its top was over 0.1 eV lower (about 14% of a typical barrier) in 24, and that much higher in 11. Only 10 of the lower ones were converged saddles that lead to the products, and those were at most 0.5 eV lower.", "As a test of the program alone, VASP made r²SCAN+rVV10 single points on the same structures for 1099 steps of smaller fragments without spin. Its barriers differed from our DFT code's by a mean 0.004 eV (0.6% of their mean size), and by at most 0.03."], "outcome": "On the lowest proposed path DFT found no saddle, and its start relaxed straight to the products. The top is no stationary point: DFT relaxed it with its reacting coordinates held where PET-MAD's path was highest, and with springs on any other bond within the adsorbate that was about to part.", "top_above_the_reactants_eV": {"rev-vdW-DF2": -0.07, "r²SCAN+rVV10": -0.08, "optB88-vdW": -0.06, "RPBE": -0.12, "range": "0.06 eV, of values near zero (0.02 eV without RPBE)"}, "reaction_energy_eV": {"rev-vdW-DF2": -0.86, "r²SCAN+rVV10": -0.89, "optB88-vdW": -0.88, "RPBE": -0.88, "range": "0.03 eV, 3% of their mean size (0.03 eV without RPBE)", "signs": "agree"}, "rates": {"about": "By transition-state theory, at kT/h over the highest in free energy of the top and the two sides, with no tunnelling, diffusion or count of equivalent paths. Where two fragments meet, a constant is per site, and is to be multiplied by both coverages. The adsorbate's atoms vibrate harmonically on a rigid slab, with imaginary modes and those under 50 cm⁻¹ raised to that, which understates the entropy of what is loosely bound.", "°C": [200, 300, 400], "forward": {"rev-vdW-DF2_zero_point_change_to_the_top_eV": 0.0, "rev-vdW-DF2_prefactor_over_the_top_at_300_°C_per_s": "2.4e+12", "log10_rate_constant_per_s": {"rev-vdW-DF2": [13.0, 13.0, 12.9], "r²SCAN+rVV10": [13.0, 13.1, 13.0], "optB88-vdW": [13.0, 13.0, 12.9], "RPBE": [13.0, 13.1, 13.1], "range": [0.0, 0.1, 0.2], "range_without_RPBE": [0.0, 0.1, 0.1]}}, "backward": {"rev-vdW-DF2_zero_point_change_to_the_top_eV": -0.01, "rev-vdW-DF2_prefactor_over_the_top_at_300_°C_per_s": "2.9e+12", "log10_rate_constant_per_s": {"rev-vdW-DF2": [4.0, 5.6, 6.6], "r²SCAN+rVV10": [3.6, 5.3, 6.4], "optB88-vdW": [3.7, 5.3, 6.4], "RPBE": [3.7, 5.4, 6.7], "range": [0.4, 0.3, 0.3], "range_without_RPBE": [0.4, 0.3, 0.2]}}}, "in_rev-vdW-DF2": {"apart": {"MoOBr3*": "Mo to 2 Mo and 3 Si; Br to 1 Si (×3); O to 1 Mo and 1 Si", "MoOBr2*": "Mo to 2 Mo and 3 Si; Br to 1 Si; O to 1 Mo and 1 Si", "Br*": "Br to 1 Mo and 1 Si"}, "along_the_path": {"top": {"eV_against_the_top_on_the_structures_mesh": 0.0, "parting_Mo1–Br2_Å": 3.3, "bonded": "Mo to 2 Mo and 3 Si; Br to 1 Si (×2); O to 1 Mo and 1 Si"}, "after": {"eV_against_the_top_on_the_structures_mesh": -0.43, "parting_Mo1–Br2_Å": 4.12, "bonded": "Mo to 2 Mo and 3 Si; Br to 2 Si; Br to 1 Si; O to 1 Mo and 1 Si"}}, "at_the_top": {"bonds_to_the_slab_Å": {"Mo1–Si(s)": [2.44, 2.81, 3.1], "Mo1–Mo(s)": [2.64, 2.76], "Br2–Si(s)": [2.28], "Br4–Si(s)": [2.5], "O5–Si(s)": [1.73], "O5–Mo(s)": [2.14]}, "own_bonds_Å": {"Mo1–Br3": 2.5, "Mo1–Br4": 2.71, "Mo1–O5": 1.98}, "bader_charge_e": -1.85, "bader_charges_e": {"Mo1": 1.0, "Br2": -0.58, "Br3": -0.45, "Br4": -0.5, "O5": -1.32}, "work_function_eV": {"clean": 5.07, "with_it": 5.25}, "d_band_centre_of_the_bonded_atoms_when_clean_eV": -0.19, "largest_move_of_a_slab_atom_Å": 0.48, "wavenumbers_cm-1": "43i 44 46 72 74 94 106 125 164 188 202 237 340 403 624", "structure_Å": "Mo1 0.00 0.00 0.75; Br2 2.39 -1.87 2.04; Br3 0.66 1.16 2.86; Br4 -1.32 -2.01 1.99; O5 -1.81 0.75 0.49; Mo(s) 0.43 -1.08 -1.62; Mo(s) -0.90 1.81 -1.13; Si(s) -1.67 -2.31 -0.46; Si(s) 1.62 1.44 -0.39; Si(s) 2.44 -1.10 -0.10; Si(s) -3.43 0.27 0.10"}}, "notes": ["Another path has a saddle in rev-vdW-DF2, at +0.89 eV from this top.", "In rev-vdW-DF2, r²SCAN+rVV10, optB88-vdW, RPBE the top lies below the reactants or the products, so the barrier is only the rise to the higher of those."], "doubts": ["Some of these results are doubtful; see the notes after them."], "notes_on_the_results": {"doubts": ["MoOBr3* moves an atom of the slab by 0.82 Å, so it doesn't simply lie on the face as that was cut.", "Br* moves an atom of the slab by 0.8 Å, so it doesn't simply lie on the face as that was cut."]}, "run_times": ["a search for a fragment's poses with the learned potential PET-MAD (65 atoms): 446 s on 16 vCPUs (AMD EPYC).", "a search for a step's saddles with the learned potential PET-MAD (65 atoms): 568 s on 16 vCPUs (AMD EPYC).", "rev-vdW-DF2 search for a saddle and its ends in our DFT code, with the learned potential PET-MAD choosing the steps (65 atoms): 833 s on 16 vCPUs (AMD EPYC).", "rev-vdW-DF2 relaxation of a slab in our DFT code (60 atoms): 35 s on 16 vCPUs (Intel Xeon).", "rev-vdW-DF2 single point on a slab in our DFT code, with a search for lower electronic states, 3 runs (60 to 65 atoms): 17 to 202 s each on 16 vCPUs (AMD EPYC).", "r²SCAN+rVV10 single point on a slab in our DFT code, with a search for lower electronic states, 2 runs (60 to 65 atoms): 61 to 78 s each on 16 vCPUs (AMD EPYC).", "optB88-vdW single point on a slab in our DFT code, with a search for lower electronic states, 2 runs (60 to 65 atoms): 32 to 101 s each on 16 vCPUs (Intel Xeon).", "RPBE single point on a slab in our DFT code, with a search for lower electronic states, 2 runs (60 to 65 atoms): 21 to 34 s each on 16 vCPUs (AMD EPYC, Intel Xeon).", "searches for saddles and their ends with a learned potential, and not DFT (65 atoms): 20 s on one shared H100.", "rev-vdW-DF2 force constants of an adsorbate by finite differences in our DFT code (65 atoms): 292 s on 16 vCPUs (Intel Xeon)."]}